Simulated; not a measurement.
{"formula": "NiNb2O6", "space_group": "Pbcn", "property": "the gap in a hybrid made for molecules, with unscreened exchange at long range", "method": {"name": "a long-range corrected hybrid, starting from the crystal as relaxed in r²SCAN+U (U = 2.4 eV on Ni)", "program": "dft", "settings": {"hybrid": "CAM-B3LYP"}, "run_in": "CAM-B3LYP", "as_run": ["The DFT code calculated the crystal as relaxed in r²SCAN+U, with no atom moved and in its magnetic order, in CAM-B3LYP, which has 19% exact exchange at short range and 65% at long range, with parameters fitted to molecules."], "in_general": "CAM-B3LYP (Yanai et al., 2004) and LC-ωPBE (Vydrov and Scuseria, 2006) lack a crystal's screening. Spin–orbit coupling and zero-point motion are left out. Allowing for those, in our tests CAM-B3LYP's gaps were 1 to 3 eV too wide in semiconductors and main-group oxides, and LC-ωPBE's 4 to 5, reaching 5 and 7 with partly filled d shells. CAM-B3LYP was within about 1 eV in alkali halides and alkaline-earth fluorides. The DFT code gives the levels and the moments. Our own scripts find the band edges, taking levels between the k-mesh's points from a like hybrid of shorter range."}, "notes": ["The DFT code calculated the crystal as relaxed in r²SCAN+U, with no atom moved and in its magnetic order, in CAM-B3LYP, which has 19% exact exchange at short range and 65% at long range, with parameters fitted to molecules."], "values": {"band_gap_by_CAM-B3LYP_in_eV": 7.24}, "structure": {"cell": {"a": 14.085, "b": 5.701, "c": 5.021}, "sites": [["Ni", "4c", 0, 0.1546, 0.25], ["Nb", "8d", 0.1589, 0.3173, 0.7456], ["O", "8d", 0.0787, 0.1155, 0.9109], ["O", "8d", 0.0945, 0.3929, 0.4214], ["O", "8d", 0.2442, 0.3763, 0.0751]], "relaxed_in": "r²SCAN+U (U = 2.4 eV on Ni)", "starting_structure": "a measured one from the Crystallography Open Database"}, "notes_on_the_results": {"notes": ["Band gap (CAM-B3LYP): 7.24 eV, from the top of the valence bands at a point near k = (0, 0.2, 0.28) in the majority spin to the bottom of the conduction bands at a point near k = (0, 0, 0.17) in the other. At their nearest, the two edges' k-points lie 0.26 Å⁻¹ apart. The least direct gap within one spin is 7.68 eV, at a point near k = (0, 0, 0.14). r²SCAN+U's own gap is 3.16 eV, and its least direct gap within one spin is 3.55 eV. Here k is in the reciprocal axes of the conventional cell.", "Moments in CAM-B3LYP: Ni 1.72 (1.70 before) μB, with a net moment of 2.00 μB per formula unit."]}, "run_times": {"this_calculation": ["CAM-B3LYP single point (36 atoms, 18 k-points, spin-polarised): 6.3 min on 16 vCPUs (Intel Xeon).", "The DFT code, double-range-separated hybrid single point with band energies (36 atoms, 18 k-points, bands at 9 k-points, spin-polarised): 29 min on 16 vCPUs (Intel Xeon).", "Together these used 9.5 vCPU-hours."]}}